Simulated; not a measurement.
{"formula": "MoMnCo21B6", "space_group": "F-43m", "property": "magnetic ground state among collinear orders", "method": {"name": "r²SCAN", "program": "dft", "known_error": "On metals of V to Ni other than oxides and halides in our tests, it told rightly whether a magnet has a net moment or is an antiferromagnet in 82 of 96, made strong magnets' net moments 14% too large on average, and gave moments to 13 of 22 that have no magnetic order. Its competing phases and elements may have used any of our builds. Put on one zero, their energies agreed within 0.13 meV per atom in nine of ten, but about one magnetic run in fifty ended in another state."}, "notes": ["The moments are spins alone, and a site's is that within a sphere whose radius is about 0.4 of its atom's shortest bond.", "A label such as Co1 counts that element's sites, in the structure's order.", "Moments that are too large can reverse the polarisation's sign, as they do in iron.", "r²SCAN puts the magnetic metals Cr, Fe and Co too low in energy beside many of their compounds, so one that has been made can seem unstable, most of all where that element is among its competing phases.", "In our tests r²SCAN made most magnetic metals' net moments too large, a few by over half. A weak moment can be several times too large, and even a large one may not be real."], "caution": "Some of these results are doubtful; see the notes after them.", "values": {"magnetic_order": "ferromagnetic", "kind_of_order_is_decided_in_this_method": true, "net_moment_μB_per_formula_unit": 30.13, "magnetisation_T": 1.25, "site_moments_μB": {"Mo": -0.06, "Mn": 3.51, "Co1": 2.13, "Co2": 1.19, "Co3": 0.53, "Co4": 1.65, "B": -0.09}, "spin_polarisation_at_fermi_level_percent": -56, "list_of_orders": [{"order": "parallel spins", "energy_meV_per_magnetic_atom": 0}, {"order": "spins opposed in none of the Co2–Mn pairs at 2.40 Å, all of the Co1–Co4 pairs at 2.52 Å and none of the Co2–Co4 pairs at 2.58 Å", "energy_meV_per_magnetic_atom": 23}, {"order": "spins opposed in all of the Co2–Mn pairs at 2.40 Å, none of the Co1–Co4 pairs at 2.52 Å and none of the Co2–Co4 pairs at 2.58 Å", "energy_meV_per_magnetic_atom": 30}]}, "structure": {"cell": {"a": 10.41}, "sites": [["Mo", "4a", 0, 0, 0], ["Mn", "4b", 0.5, 0.5, 0.5], ["Co", "4c", 0.25, 0.25, 0.25], ["Co", "16e", 0.6331, 0.6331, 0.6331], ["Co", "16e", 0.869, 0.869, 0.869], ["Co", "48h", 0.0788, 0.0788, 0.2499], ["B", "24g", 0.5262, 0.25, 0.25]], "relaxed_in": "r²SCAN", "starting_structure": "a calculated one from the Materials Project"}, "ground_state": {"method": "r²SCAN", "program": "dft", "energy_above_hull_meV_per_atom": 35}, "notes_on_the_results": {"notes": ["By their coarse meshes of k-points, the list's energies can be several meV off.", "The polarisation is averaged over about 0.1 eV, and is negative since it favours the minority spin.", "This is the lowest state found from 17 collinear starts. The list's distances and energies, per Mn or Co atom, are from rougher runs with fewer k-points, on the structure relaxed from parallel spins. With the two compared states relaxed and with the full k-points, the best other state lies 23 meV per Mn or Co atom higher. The list leaves out further states, from +42 up."]}}